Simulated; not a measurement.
{"kind": "a ferroelectric domain wall in a random alloy", "material": "Al₀.₇₀₄Sc₀.₂₉₆N", "phase": "wurtzite (P6₃mc), whose non-polar parent has flat hexagonal layers. That phase is assumed, and needn't be the stable one, nor switch in practice", "condition": "on its own relaxed lattice", "wall": "180° wall on (21-30), an IDB* with a kink every 2½ cells, whose step moves those kinks", "method": "Plane-wave PAW DFT at 0 K, with no applied field and no zero-point energy, in the DFT code, whose builds are named with the runs below. The main method is r²SCAN+rVV10, on whose forces the structures were relaxed. The periodic cell has 216 sites and two walls, and is 29 Å long. It holds one random arrangement (number 2), with the guests spread evenly over the planes, and its lattice is the single domain's, relaxed in the host's shape. The wall's energy is the mean of four walls, from two cells in which the domains have changed places, so that the alloy's local preference for either domain cancels. One wall was then put at four places, 1.1 Å apart, which climbing elastic bands join. The learned potential PET-MAD proposed starts and steps. It relaxed 6 shaken copies of each single domain, 11 of each place of the wall and several starting paths for each band, and DFT tried the lowest. A copy of a single domain in which a row had reversed wasn't counted, though in a rich alloy one can be lower. The values in r²SCAN, PBEsol, LDA and HSE06 are single points on the main method's structures, stretched as each one's lattice of the pure host is, which tend to agree better than separate relaxations would. In a rich alloy the pure host's stretch leaves the other methods under stress. The DFT code's energies are on a shifted 2×2×1 k-mesh, at a cutoff of 540 eV (510 in HSE06). Its search for lower electronic states was on for each of those points, which were closed shells, without spin. Each step reverses only two columns, so its barrier goes by the few cations in those, and no mean is given.", "numerical_checks": "One arrangement in a small cell is only a sample. Along one series of AlScN the wall's energy strayed from a smooth trend by up to about 20%. Barriers hold only for the cell that is named, since in AlN eight lone defects' effects on one changed by 100% of their mean size, on average, in a cell of twice the area.", "series": ["The 180° wall on (21-30), an IDB* with a kink every 2½ cells, whose step moves those kinks, in AlN alloyed with Sc, in arrangement 2, changing the share of its Al that is replaced", "The 180° wall on (21-30), an IDB* with a kink every 2½ cells, whose step moves those kinks, in AlN with about 29% of its Al replaced, in arrangement 2, changing the guests"], "lab_check": "No measured barrier or binding energy was found, nor any directly measured wall energy, so those are unchecked. The main method met five of six marks on walls' structure and gap, which were set beforehand. At GaN's (10-10) wall one domain's Ga layers lie 7.5 pm along c from the other's N layers, against a measured 8 ± 1 (7% less), and the wall expands by 4.7 pm, against 0 ± 4, which is the miss (1.7% of the planes' spacing; Labat et al., doi:10.1021/acsnano.5b03857). That plane is lower than (11-20), as is seen. The gap there is unchanged within 0.4%, where luminescence suggests a fall of 0.55% (arXiv:1607.04036). That met its mark only barely, so small changes of a gap shouldn't be trusted. In GaN with 31% Sc, the steps between facing columns are 2% larger for the metals, and 15% smaller for N, than those imaged in a film that its authors modelled at that share (arXiv:2312.08645).", "wall_energy_mJ_per_m2": {"r²SCAN+rVV10": 200, "r²SCAN": 190, "PBEsol": 189, "LDA": 199, "HSE06": 187}, "agreement": "The methods agree on the sign of the wall's energy, and span 6% of the largest value.", "frame": "The wall lies in the xy plane, with the domain A above it and B below, and a step moves it upwards, so that B grows. From the non-polar parent, A's cations are shifted against its anions towards +x, and B's towards −x, and at a 90° wall both towards +z as well. A row is a line of atoms along x.", "steps": [{"band": 1, "cations_in_the_rows_that_reverse": {"Al": 3, "Sc": 1}, "barrier_upwards_and_downwards_eV": {"r²SCAN+rVV10": [0.752, 0.711], "r²SCAN": [0.756, 0.716], "PBEsol": [0.679, 0.634], "LDA": [0.698, 0.659], "HSE06": [0.74, 0.694]}}, {"band": 2, "cations_in_the_rows_that_reverse": {"Sc": 1, "Al": 3}, "barrier_upwards_and_downwards_eV": {"r²SCAN+rVV10": [0.699, 0.768], "r²SCAN": [0.705, 0.768], "PBEsol": [0.638, 0.701], "LDA": [0.657, 0.725], "HSE06": [0.693, 0.754]}}, {"band": 3, "cations_in_the_rows_that_reverse": {"Al": 3, "Sc": 1}, "barrier_upwards_and_downwards_eV": {"r²SCAN+rVV10": [1.115, 0.737], "r²SCAN": [1.115, 0.746], "PBEsol": [0.996, 0.667], "LDA": [1.034, 0.69], "HSE06": [1.094, 0.73]}}], "in_r²SCAN+rVV10": {"lattice_Å": {"a": 3.238, "c": 5.019}, "shift_between_the_domains_as_a_share_of_the_pure_host's": 0.93, "wall's_area_in_the_cell_Å2": 86.0, "pure_host's_wall_energy_mJ_per_m2": 292, "bonds_and_charges": {"about": "An ion's neighbours are the counter-ions within 1.27 times the mean of its three shortest bonds.", "in_a_single_domain": {"Sc": {"ions_by_number_of_neighbours": {"4": 32}, "shortest_mean_longest_bond_Å": [2.003, 2.069, 2.159], "least_and_most_Bader_charge": [1.86, 1.9]}, "N": {"least_and_most_Bader_charge": [-2.5, -1.79]}, "Al": {"ions_by_number_of_neighbours": {"4": 76}, "shortest_mean_longest_bond_Å": [1.846, 1.909, 1.983], "least_and_most_Bader_charge": [2.48, 2.5]}}, "within_2.9_Å_of_the_walls": {"Sc": {"ions_by_number_of_neighbours": {"4": 14}, "shortest_mean_longest_bond_Å": [2.001, 2.066, 2.168], "least_and_most_Bader_charge": [1.87, 1.9]}, "N": {"least_and_most_Bader_charge": [-2.5, -1.98]}, "Al": {"ions_by_number_of_neighbours": {"4": 34}, "shortest_mean_longest_bond_Å": [1.828, 1.904, 2.026], "least_and_most_Bader_charge": [2.49, 2.5]}}}}, "gap_on_the_k-mesh,_which_misses_Γ,_in_a_single_domain_and_with_the_walls_eV": {"r²SCAN+rVV10": [4.12, 3.95], "HSE06": [5.05, 4.89]}, "structure_in_r²SCAN+rVV10": {"about": "The atoms within 2.9 Å of the plane where the domains were joined, in Å.", "cell": [[10.039, 0.0, 0.0], [0.0, 8.568, 0.0], [-0.005, 3.131, 28.68]], "atoms": ["Sc -0.351 2.484 -2.826", "N 2.480 2.444 -2.821", "Sc 4.647 2.399 -2.757", "N 7.576 2.452 -2.808", "Al 2.038 4.298 -2.518", "N 0.156 4.444 -2.411", "Al 7.143 4.297 -2.469", "N 5.277 4.310 -2.450", "Al -0.456 7.861 -1.717", "N 2.662 8.049 -1.899", "Sc 4.732 7.943 -1.799", "N 7.643 7.902 -1.734", "Al 2.019 1.186 -1.451", "N 0.106 1.043 -1.456", "Al 7.211 1.195 -1.397", "N 5.333 1.206 -1.259", "Al -0.414 5.008 -0.711", "N 2.701 4.760 -0.851", "Al 4.614 4.816 -0.808", "N 7.703 4.912 -0.769", "Sc 2.204 6.695 -0.382", "N 0.096 6.756 -0.276", "Al 7.119 6.650 -0.361", "N 5.165 6.527 -0.381", "Sc 0.046 1.816 0.449", "N 2.171 1.801 0.372", "Al 5.377 1.867 0.444", "N 7.403 1.851 0.449", "Al 2.755 3.578 0.612", "N -0.312 3.825 0.747", "Al 7.827 3.722 0.711", "N 4.685 3.556 0.549", "Al 0.281 7.348 1.538", "N 2.242 7.434 1.563", "Sc 5.135 7.398 1.468", "N 7.268 7.320 1.425", "Al 2.754 0.667 1.790", "N -0.364 0.478 1.971", "Al 7.801 0.514 1.814", "N 4.654 0.813 1.796", "Al 0.310 4.352 2.426", "N 2.215 4.400 2.266", "Sc 5.215 4.294 2.372", "N 7.295 4.403 2.373", "Al 2.692 6.156 2.870", "N -0.248 6.117 2.888", "Al 7.875 6.151 2.814", "N 4.552 6.117 2.895"]}, "run_times": ["r²SCAN+rVV10 relaxation of the unit cell, with starts or steps proposed by the learned potential PET-MAD, and its Berry phases (4 atoms): 26 s on 8 vCPUs (AMD EPYC).", "r²SCAN+rVV10 relaxations and elastic bands of a clean wall in the DFT code, with starts or steps proposed by the learned potential PET-MAD (108 atoms): 710 s on 8 vCPUs (AMD EPYC).", "r²SCAN+rVV10 single points, with a search for lower electronic states (108 atoms): 142 s on 8 vCPUs (AMD EPYC).", "r²SCAN+rVV10 relaxations of the alloy's two single domains, in the DFT code, with starts or steps proposed by the learned potential PET-MAD (216 atoms): 423 s on 16 vCPUs (Intel Xeon).", "r²SCAN+rVV10 relaxations of the alloy with the wall at one place, in the DFT code, with starts or steps proposed by the learned potential PET-MAD, 5 runs (216 atoms): 248 to 359 s each on 16 vCPUs (AMD EPYC).", "r²SCAN+rVV10 elastic bands of one step of the wall, in the DFT code, with starts or steps proposed by the learned potential PET-MAD, 3 runs (216 atoms): 1,296 to 2,406 s each on 16 vCPUs (AMD EPYC).", "r²SCAN+rVV10 single points, with a search for lower electronic states (216 atoms): 2,239 s on 16 vCPUs (Intel Xeon).", "r²SCAN relaxation of the unit cell, with starts or steps proposed by the learned potential PET-MAD, and its Berry phases (4 atoms): 22 s on 8 vCPUs (AMD EPYC).", "r²SCAN single points, with a search for lower electronic states (216 atoms): 1,727 s on 16 vCPUs (AMD EPYC).", "PBEsol relaxation of the unit cell, with starts or steps proposed by the learned potential PET-MAD, and its Berry phases (4 atoms): 20 s on 8 vCPUs (AMD EPYC).", "PBEsol single points, with a search for lower electronic states (216 atoms): 402 s on 16 vCPUs (AMD EPYC).", "LDA relaxation of the unit cell, with starts or steps proposed by the learned potential PET-MAD, and its Berry phases (4 atoms): 17 s on 8 vCPUs (AMD EPYC).", "LDA single points, with a search for lower electronic states (216 atoms): 375 s on 16 vCPUs (AMD EPYC).", "HSE06 relaxation of the unit cell, with starts or steps proposed by the learned potential PET-MAD (4 atoms): 19 s on 8 vCPUs (AMD EPYC).", "HSE06 single points, with a search for lower electronic states (216 atoms): 147 s on one H200."]}